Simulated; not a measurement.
{"formula": "Ag25Bi3O18", "space_group": "P-3", "property": "point defect", "of": {"defect": "F on O's site", "site": ["O", "6g", 0.1564, 0.4646, 0.0556]}, "method": {"name": "HSE06 supercell at one k-point, with the atoms held where r²SCAN left them after a search in PBEsol, and corrected for its size", "program": "VASP 6.6.1, with our DFT code for the band gap and the permittivities, and pydefect 0.10.1 for the correction", "known_error": "Twenty donors' levels were 0.13 eV from measured ones on average, but the eight deeper than 0.1 eV were 0.3 off and the worst 1.2."}, "notes": ["Only the nearest neighbours are listed, so longer bonds may be left out.", "The remaining notes are on the crystal's structure and ground state.", "r²SCAN puts Cu's and Ag's filled d levels too high, so such a compound's gap is typically 0.8 to 1.5 eV too narrow, and can close."], "caution": "Some of these results are doubtful; see the notes after them.", "values": {"host_band_gap_eV": 1.1, "stable_charges": [1, 0], "transition_levels": [{"charges": "+1/0", "above_valence_band_eV": null, "below_conduction_band_eV": null}]}, "structure": {"cell": {"a": 11.59, "c": 6.276}, "sites": [["Ag", "1a", 0, 0, 0], ["Ag", "3e", 0.5, 0, 0], ["Ag", "3f", 0.5, 0, 0.5], ["Ag", "6g", 0.0186, 0.2676, 0.1551], ["Ag", "6g", 0.0501, 0.7439, 0.3382], ["Ag", "6g", 0.234, 0.4831, 0.7465], ["Bi", "1b", 0, 0, 0.5], ["Bi", "2d", "1/3", "2/3", 0.2315], ["O", "6g", 0.0756, 0.1715, 0.7032], ["O", "6g", 0.1564, 0.4646, 0.0556], ["O", "6g", 0.1835, 0.6742, 0.4451]], "relaxed_in": "r²SCAN", "starting_structure": "a measured one from the Crystallography Open Database"}, "ground_state": {"method": "r²SCAN", "program": "our DFT code", "energy_above_hull_meV_per_atom": 0, "magnetic_order": "none"}, "notes_on_the_results": {"notes": ["Charges from +1 to −1 were calculated, in a supercell of 92 atoms whose images lie 11.6 Å apart. There, at one mean-value k-point, away from Γ, VASP relaxed twelve defect structures with PBEsol, and then, with r²SCAN, the best at each charge that the defect held. A relaxation stops, often at its first step in the second functional, once it is predicted to gain under 4 meV more in the first or 8 meV in the second, and that gain is counted. One that runs out of steps may have up to 50 meV left. The size correction (after Kumagai and Oba) uses a static permittivity taken as 14.0 to 14.9 by axis. In our DFT code's perturbation theory with r²SCAN a polar vibration is too near zero in frequency to fix the permittivity, and that vibration is taken as real and very soft. That functional gives this crystal a direct gap of only 0.43 eV, so the permittivity is a rough one, from a coarse k-mesh that avoids the points of high symmetry. Of three sites it is on the one that is lowest at a charge of +1, by 0.19 and 0.51 eV in PBEsol. Its other charges were started only there, and on another site its levels may differ.", "VASP then ran HSE06 on two of the defect's structures and on the perfect cell, with the atoms held. Those are the states that were stable in r²SCAN or might become so, and the hybrid hasn't tested any other charge. The valence-band top is the perfect cell's highest level, moved by r²SCAN's step from its k-point to the true top, and the gap of 1.1 eV is HSE06's by our DFT code. These values leave out spin–orbit coupling, which hardly changes the ground state's gap.", "A carrier that is widely spread in r²SCAN isn't shown to be localised in the hybrid. In so small a cell its exchange with itself and the size correction then make its level too deep, so that isn't settled.", "As the Fermi level rises through the gap, the defect's charge goes from +1 to 0. (+1/0) isn't settled, and came out 0.96 eV above the valence-band top and 0.14 eV below the conduction-band bottom. No negative state was found to be stable in the gap.", "Counting from the valence-band top, the study from r²SCAN's energies, in the same gap, has (+1/0) not settled.", "At a charge of +1, it has 2 Ag at 2.15 to 2.20 Å, where O had 3 Ag at 2.08 to 2.12 Å and 1 Bi at 2.47 Å (of which 1 Ag is now 2.77 Å away and 1 Bi is now 2.72 Å away), and lies 0.4 Å off the site, and 2 Ag atoms have moved 1.1 to 1.3 Å away from the defect's site. At a charge of 0, with one unpaired electron and 73% of the atoms' spin on six O and one Bi, it has 2 Ag at 2.15 to 2.20 Å and 1 Bi at 2.67 Å, where O had 3 Ag at 2.08 to 2.12 Å and 1 Bi at 2.47 Å (of which 1 Ag is now 2.79 Å away), and lies 0.4 Å off the site, and 2 Ag atoms have moved 1.1 to 1.3 Å away from the defect's site.", "Not every starting structure settled in the search for a distortion that traps an electron at a charge of +1, so a lower state at a charge of 0 may have been missed. At a charge of −1 the extra electrons spread widely from each of the search's usual starting structures that settled in PBEsol, whose conduction band lies too low. So four distorted starting structures were relaxed again at a k-point where that band lies 0.28 eV higher. None gave a settled structure with those electrons localised in the gap. A DX centre isn't ruled out.", "The remaining notes are on the crystal's structure and ground state.", "The ground state's band edges weren't searched for again with spin–orbit coupling, so its gap with that may be too wide."]}, "run_times": {"this_property": ["Our DFT code, r²SCAN single point (46 atoms, 16 k-points): 36 s on 4 vCPUs (Intel Xeon 6975P-C).", "Our DFT code, HSE06 single point with band energies (46 atoms, 9 k-points, bands at 1 k-point): 2.6 min on 32 vCPUs (AMD EPYC).", "Our DFT code, r²SCAN single point with band energies (46 atoms, 36 k-points, bands at 4 k-points): 46 s on 4 vCPUs (AMD EPYC 9R45).", "Our DFT code, r²SCAN DFPT permittivity and Born charges with their ground state (46 atoms, 16 k-points): 35 min on 16 vCPUs (AMD EPYC).", "Our DFT code, r²SCAN DFPT Γ-point phonons with their ground state (46 atoms, 16 k-points): 11 h on 16 vCPUs (AMD EPYC).", "pydefect, finite-size charge corrections, 12 runs: 2 to 3 s each on 4 vCPUs, summing to 27 s.", "Its runs, timed or not, include those on the perfect crystal, and the semilocal search for the defect's structures."]}}